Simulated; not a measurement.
{"formula": "Y3ReC3", "space_group": "Cmcm", "property": "plasma frequency and Fermi velocity", "method": {"name": "r²SCAN", "program": "The DFT code and BoltzTraP2 26.3.1", "known_error": "In our tests on 28 metals, its plasma frequencies missed the measured ones by 13% in the median and were mostly too high, most of all in the magnets Fe and FeSn, at 1.7 and 2.6 times the measured."}, "notes": ["BoltzTraP2 interpolated the bands from 1352 irreducible k-points. The sums over the Fermi surface are at 300 K, without spin–orbit coupling. The plasma frequency is Drude's, unscreened. All electrons are taken to have one mean free path λ, which isn't calculated. Correlations that make electrons heavier are left out.", "These are the figures of the magnetic order that is given, and can change much with that order."], "values": {"plasma_frequency_eV": 1.9, "rms_fermi_velocity_1e5_m_per_s": 2.85, "resistivity_times_mean_free_path_1e-16_ohm_m2": 41.6, "lowest_plasma_frequency_eV": 1.84, "highest_plasma_frequency_eV": 1.97, "resistivity_times_mean_free_path_along_best_axis_1e-16_ohm_m2": 38.2, "resistivity_times_mean_free_path_along_worst_axis_1e-16_ohm_m2": 44.4}, "structure": {"cell": {"a": 8.694, "b": 10.486, "c": 5.153}, "sites": [["Y", "4c", 0, 0.109, 0.25], ["Y", "8g", 0.2117, 0.3823, 0.25], ["Re", "4c", 0, 0.6931, 0.25], ["C", "4c", 0, 0.8759, 0.25], ["C", "8g", 0.2048, 0.6225, 0.25]], "relaxed_in": "r²SCAN", "starting_structure": "a calculated one from the Alexandria database"}, "ground_state": {"method": "r²SCAN", "program": "dft", "energy_above_hull_meV_per_atom": 0, "magnetic_order": "antiferromagnetic"}, "notes_on_the_results": {"notes": ["The plasma frequency is 1.97 eV along a, 1.88 along c and 1.84 along b, with a root mean square of 1.90. On their own k-mesh, these sums have 0.29 states per eV and atom at the Fermi level.", "The resistivity times λ is 38.2 × 10⁻¹⁶ Ω m² along a, 42.6 along c and 44.4 along b, with a harmonic mean of 41.6.", "The remaining notes are on the crystal's structure and ground state.", "Each spin is spread over several atoms or lies between them. The spin density's absolute value adds up to 0.64 μB per formula unit, and the moments within atomic spheres, without their signs, to 0.14. The state that counts as parallel spins has a net moment of 0.46 μB per formula unit. DFT often gives a metal weak moments that the real one lacks, so this one's may not be real.", "Another opposed order of its spins, which wasn't relaxed, may lie as low, and would have somewhat different moments and bands."]}, "run_times": {"this_property": ["r²SCAN single point with band energies (28 atoms, 180 k-points, bands at 40 k-points, spin-polarised): 8.2 min on 4 vCPUs (Intel Xeon).", "r²SCAN single point with band energies, 12 runs (28 atoms, 180 k-points, spin-polarised): from 70 s (bands at 96 k-points) to 5.2 min (bands at 338 k-points) on 16 vCPUs (Intel Xeon), summing to 39 min.", "BoltzTraP2, band interpolation and Boltzmann transport, 5 runs (28 atoms): from 3 s (18 bands, 224 irreducible k-points) to 17 s (18 bands, 1,352 irreducible k-points) on 4 vCPUs (AMD EPYC), summing to 43 s.", "Together these used 11 vCPU-hours."]}}